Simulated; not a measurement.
{"formula": "PrInO3", "space_group": "Pnma", "property": "point defect", "of": {"defect": "Fe on In's site"}, "method": {"name": "HSE06 supercell at one k-point, with the atoms held where r²SCAN left them after a search in PBEsol, and corrected for its size", "program": "VASP 6.6.1, with our DFT code for the band gap and the permittivities, and pydefect 0.10.1 for the correction", "known_error": "Twelve levels of V to Ni in five semiconductors, none an oxide or halide, lay 0.2 eV too near the valence band on average and up to 0.75."}, "notes": ["Charges from +3 to −3 were calculated, in a supercell of 80 atoms whose images lie 11.4 Å apart. There, at one mean-value k-point, away from Γ, VASP relaxed 36 defect structures with PBEsol, and then, with r²SCAN, the best at each charge that the defect held. A relaxation stops, often at its first step in the second functional, once it is predicted to gain under 4 meV more in the first or 8 meV in the second, and that gain is counted. One that runs out of steps may have up to 50 meV left. The size correction (after Kumagai and Oba) uses a static permittivity of 18 to 22 by axis.", "Only the nearest neighbours are listed, so longer bonds may be left out.", "The remaining notes are on the crystal's structure and ground state.", "Pr is calculated as trivalent, with its 4f electrons held in the core, so their moment and levels are left out. Its PAW file is pslibrary's, regenerated with an added f projector that was set by agreement with VASP.", "Pr's filled 4f level can really lie above the anions' bands, and narrow the gap greatly.", "The gap in r²SCAN is usually too narrow, unless a real 4f level lies inside it."], "caution": "Some of these results are doubtful; see the notes after them.", "values": {"host_band_gap_eV": 4.21, "stable_charges": [2, 1, 0, -1], "transition_levels": [{"charges": "+2/+1", "above_valence_band_eV": 0.34, "below_conduction_band_eV": 3.87}, {"charges": "+1/0", "above_valence_band_eV": 0.66, "below_conduction_band_eV": 3.55}, {"charges": "0/-1", "above_valence_band_eV": 2.96, "below_conduction_band_eV": 1.25}]}, "structure": {"cell": {"a": 5.958, "b": 8.205, "c": 5.676}, "sites": [["Pr", "4c", 0.0606, 0.25, 0.4812], ["In", "4a", 0, 0, 0], ["O", "4c", 0.4526, 0.25, 0.6182], ["O", "8d", 0.1971, 0.5618, 0.6945]], "relaxed_in": "r²SCAN", "starting_structure": "a calculated one from the Materials Project"}, "ground_state": {"method": "r²SCAN", "program": "our DFT code", "energy_above_hull_meV_per_atom": 0, "magnetic_order_without_4f_moments": "none"}, "notes_on_the_results": {"notes": ["VASP then ran HSE06 on five of the defect's structures and on the perfect cell, with the atoms held. Those are the states that were stable in r²SCAN or might become so, with any other spin that lay lowest in PBEsol but that neither of the two could hold, and the hybrid hasn't tested any other charge. The valence-band top is the perfect cell's highest level, moved by r²SCAN's step from its k-point to the true top, and the gap of 4.2 eV is HSE06's by our DFT code. The 4f electrons of Pr are held in the core, so any band edge, level or trapping that they would bring is left out.", "As the Fermi level rises through the gap, the defect's charge goes from +2 to +1, then 0, then −1. (+2/+1) lies 0.34 eV above the valence-band top and 3.87 eV below the conduction-band bottom. (+1/0) lies 0.66 eV above the valence-band top and 3.55 eV below the conduction-band bottom. (0/−1) lies 2.96 eV above the valence-band top and 1.25 eV below the conduction-band bottom.", "Counting from the valence-band top, the study from r²SCAN's energies, in the same gap, has (+2/+1) at 1.10 eV; (+1/0) at 1.39 eV; (0/−1) at 3.41 eV.", "At a charge of −1, with four unpaired electrons and 93% of the atoms' spin on one Fe, it has 6 O at 2.13 to 2.19 Å, where In had 6 O at 2.17 Å. At a charge of 0, with five unpaired electrons and 86% of the atoms' spin on one Fe, it has 6 O at 2.04 to 2.10 Å, where In had 6 O at 2.17 Å. At a charge of +1, with four unpaired electrons and 91% of the atoms' spin on one Fe, it has 6 O at 1.90 to 2.15 Å, where In had 6 O at 2.17 Å. At a charge of +2, with three unpaired electrons and 94% of the atoms' spin on one Fe, it has 6 O at 1.88 to 1.94 Å, where In had 6 O at 2.17 Å.", "In HSE06 some of the charge is in a band at a charge of +3, so that state is left out.", "Where Fe has a partly filled d or f shell, its levels are less sure, since its structures and spins come from semilocal functionals, and a hybrid too can misplace such a shell. A real Pr ion may take a hole itself, and turn tetravalent, so a state or level that has holes on other atoms may not be real.", "HSE06 often makes so wide a gap too narrow, by a few tenths of an eV or, in the widest, by over 2 eV, so levels may lie further from one edge or both than is given, and one just inside the true gap may be missed.", "The remaining notes are on the crystal's structure and ground state.", "Learned potentials relaxed some other structures of this formula and put them higher, and DFT didn't calculate them, so one may still be lower."]}, "run_times": {"this_property": ["Our DFT code, r²SCAN single point (20 atoms, 36 k-points): 7 s on 4 vCPUs (AMD EPYC 9R45).", "Our DFT code, HSE06 single point with band energies (20 atoms, 24 k-points, bands at 2 k-points): 57 s on 16 vCPUs (AMD EPYC).", "Our DFT code, r²SCAN single point with band energies (20 atoms, 64 k-points, bands at 4 k-points): 18 s on 4 vCPUs (Intel Xeon 6975P-C).", "Our DFT code, r²SCAN DFPT Γ-point phonons, permittivity and Born charges with their ground state (20 atoms, 36 k-points, 144-point k-mesh for the field's response in a reduced basis): 27 min on 4 vCPUs (Intel Xeon 6975P-C).", "pydefect, finite-size charge corrections, 40 runs: 2 to 4 s each on 4 vCPUs, summing to 1.8 min.", "Its runs, timed or not, include those on the perfect crystal, and the semilocal search for the defect's structures."]}}